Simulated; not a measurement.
{"formula": "ScZr5N4", "space_group": "C2/m", "property": "surface energy and work function", "of": {"face": "(1 0 0)", "termination": "Zr2N, with ScZrN2 at 2.22 Å beneath it as cut"}, "method": {"name": "r²SCAN on a slab", "program": "dft", "known_error": "In our r²SCAN tests, work functions were 0.2 eV too low on average and up to 0.7 (37 faces of 16 crystals), and five elements' mean surface energies within 21% of measurement; compounds' are untested."}, "notes": ["The surface stress is rough: in our test on one face of a metal, it went from 0.8 to 1.9 N/m with the mesh and the thickness.", "The cut breaks 37.0 Zr–Zr (3.19 to 3.30 Å) and 9.3 Zr–N (2.30 Å) bonds per nm², for the two new faces together.", "The slab is bare and stoichiometric. A learned potential (PET-OMat) chose its cut and starting positions, from which r²SCAN relaxed it. A reconstruction may have been missed, and no other thickness was tried."], "values": {"surface_energy_J_per_m2": 1.53, "work_function_eV": 3.3, "tensile_surface_stress_averaged_over_directions_N_per_m": 3.2, "outer_atoms_move_out_from_slab_middle_A": {"Zr": -0.08, "N": 0.04}}, "structure": {"cell": {"a": 13.84, "b": 3.278, "c": 6.591, "beta": 104.25}, "sites": [["Sc", "2a", 0, 0, 0], ["Zr", "2c", 0, 0, 0.5], ["Zr", "4i", 0.3316, 0, 0.6827], ["Zr", "4i", 0.3374, 0, 0.1528], ["N", "4i", 0.166, 0, 0.0833], ["N", "4i", 0.4963, 0, 0.7494]], "relaxed_in": "r²SCAN", "starting_structure": "a calculated one from the Alexandria database", "slab": {"atoms": 20, "thickness_A": 13.4, "surface_cell": {"a": 3.28, "b": 6.59, "gamma": 90.0}}}, "ground_state": {"method": "r²SCAN", "program": "dft", "energy_above_hull_meV_per_atom": 66, "magnetic_order": "none"}, "run_times": {"this_property": ["The learned potential PET-OMat, first guess at the structure, which DFT may not use (10 atoms): 10 s on 4 vCPUs (AMD EPYC).", "The learned potential PET-OMat, screening and relaxations of candidate slabs, 4 runs (at most 112 atoms): from 21 s (1 face) to 4.2 min (17 faces) on 16 vCPUs, summing to 6.1 min.", "r²SCAN relaxation in a fixed cell, 5 runs (cell with vacuum): from 22 s (20 atoms, 66 k-points, 5 steps) to 95 s (60 atoms, 33 k-points, 7 steps) on 16 vCPUs, summing to 5.1 min.", "r²SCAN single point, 9 runs: from 21 s (20 atoms, 153 k-points, cell with vacuum) to 1.9 min (30 atoms, 119 k-points, cell with vacuum) on 16 vCPUs (AMD EPYC), summing to 7.6 min.", "r²SCAN single point (10 atoms, 1,530 k-points): 97 s on 4 vCPUs (Intel Xeon 6975P-C).", "Together these used 5.1 vCPU-hours.", "These runs were for 5 cuts of its faces together."]}}